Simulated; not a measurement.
{"formula": "LiCaPO4", "space_group": "P31c", "property": "Bader charges", "method": {"name": "r²SCAN, with Bader's analysis of the density", "program": "our DFT code", "known_error": "In our tests on over 100 crystals, our DFT code's and VASP's mean charges of an element differed by 0.01 e in the median, and by about 0.3 e at most, in perchlorates, where our DFT code's match a calculation with all the electrons."}, "notes": ["A Bader charge is not an oxidation state: in a salt it's usually smaller, and in an alloy it also counts how the atoms share the space.", "Our own script averages the atoms' charges, and gives any maximum of the density on a bond between two like atoms of a non-metal or metalloid to those atoms.", "The remaining notes are on the crystal's structure and ground state.", "The gap in r²SCAN is typically 20 to 30% too narrow, by our tests."], "values": {"mean_charges_e": {"Li": 0.9, "Ca": 1.65, "P": 3.87, "O": -1.61}, "mean_basin_volumes_Å3": {"Li": 3.0, "Ca": 12.1, "P": 2.8, "O": 15.8}}, "structure": {"cell": {"a": 7.493, "c": 9.98}, "sites": [["Li", "6c", 0.0415, 0.234, 0], ["Ca", "6c", 0.0157, 0.533, 0.2226], ["P", "2a", 0, 0, 0.245], ["P", "2b", "1/3", "2/3", 0.5002], ["P", "2b", "1/3", "2/3", 0.9287], ["O", "2a", 0, 0, 0.3998], ["O", "2b", "1/3", "2/3", 0.0829], ["O", "2b", "1/3", "2/3", 0.3452], ["O", "6c", 0.1036, 0.8786, 0.1917], ["O", "6c", 0.1646, 0.4589, 0.5543], ["O", "6c", 0.2144, 0.4464, 0.8718]], "relaxed_in": "r²SCAN", "starting_structure": "a measured one from the Crystallography Open Database"}, "ground_state": {"method": "r²SCAN", "program": "our DFT code", "energy_above_hull_meV_per_atom": 4, "magnetic_order": "none"}, "run_times": {"this_property": ["Our DFT code, r²SCAN single point with Bader charges (42 atoms, 81 k-points): 18 s on 16 vCPUs (AMD EPYC)."]}}